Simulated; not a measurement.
{"formula": "NaMg2IO6", "space_group": "Pnnm", "property": "relaxed structure and formation energy", "method": {"name": "r²SCAN", "program": "dft", "known_error": "On oxides and halides in our tests, it missed measured formation enthalpies by 0.07 eV per atom and volumes by 1% on average. Its competing phases and elements may have used any of our builds. Put on one zero, their energies agreed within 0.13 meV per atom in nine of ten, but about one magnetic run in fifty ended in another state."}, "notes": ["A learned potential took the relaxation's first steps, and DFT finished it. No distortion of lower symmetry was looked for, except any that an order of spins or orbitals brings, so the crystal may be unstable against one.", "The values with spin–orbit coupling rest on a further run, with no atom moved. All the others leave it out.", "The hull is built from a list of measured and predicted phases of these elements, in the same method. Most of those were relaxed by a learned potential and then loosely by DFT, which in a few left the potential's cell as it was.", "A label such as O1 counts that element's sites, in the structure's order.", "The formation energy is relative to bcc Na, hcp Mg, solid I₂ and O₂ molecules.", "Our list of phases has no other structure of this formula, so none was compared.", "The gap in r²SCAN is typically 20 to 30% too narrow, by our tests."], "structure": {"cell": {"a": 5.214, "b": 5.381, "c": 8.169}, "sites": [["Na", "2a", 0, 0, 0], ["Mg", "4f", 0, 0.5, 0.2059], ["I", "2b", 0, 0, 0.5], ["O", "4g", 0.1913, 0.3342, 0], ["O", "8h", 0.1479, 0.2068, 0.3373]], "relaxed_in": "r²SCAN", "before_relaxation": {"source": "a guess, made by putting other elements into another crystal's structure, and relaxing or resizing it with learned potentials", "space_group": "Pnnm", "cell": {"a": 5.22, "b": 5.38, "c": 8.195}, "sites": [["Na", "2a", 0, 0, 0], ["Mg", "4f", 0, 0.5, 0.2057], ["I", "2b", 0, 0, 0.5], ["O", "4g", 0.1889, 0.3337, 0], ["O", "8h", 0.1496, 0.2083, 0.3368]]}}, "values": {"formation_energy_eV_per_atom": -1.737, "energy_above_hull_meV_per_atom": 0, "cohesive_energy_eV_per_atom": 4.02, "band_gap_eV": 3.31, "gap_is_direct": true, "least_direct_gap_eV": 3.31, "density_g_per_cm3": 4.27, "volume_Å3_per_atom": 11.46, "magnetic_order": "none", "formation_energy_with_spin_orbit_eV_per_atom": -1.728, "band_gap_with_spin_orbit_eV": 3.32, "least_direct_gap_with_spin_orbit_eV": 3.32, "dimensions_of_bonding": 3, "is_polar": false, "nearest_neighbours_Å": {"I–O": 1.84, "Mg–O": 2.06, "Na–O": 2.06}, "neighbours": {"Na": "6 O (2 at 2.06 and 4 at 2.76 Å, the nearest two 180° apart) [4 more O at 3.07 Å]", "Mg": "6 O (2 at 2.06, 2 at 2.15 and 2 at 2.18 Å) [MgO₆ octahedron, angles 72 to 117°]", "I": "6 O (2 at 1.84 and 4 at 1.90 Å) [IO₆ octahedron, angles 86 to 94°]", "O1": "1 I at 1.84 Å, 1 Na at 2.06 Å and 2 Mg at 2.15 Å", "O2": "1 I at 1.90 Å, 2 Mg at 2.06 and 2.18 Å and 1 Na at 2.76 Å"}, "shortest_distances_of_other_pairs_Å": {"Na–Mg": 3.17, "Mg–Mg": 3.36}, "lowest_mixture_of_other_formulas": [{"formula": "Mg5I2O12", "space_group": "P1", "share_of_atoms": 0.76, "formation_energy_eV_per_atom": -1.749, "structure_is_by_analogy": true}, {"formula": "Na5IO6", "space_group": "C2/m", "share_of_atoms": 0.24, "formation_energy_eV_per_atom": -1.462, "structure_is_from": "the Materials Project"}], "energy_above_that_mixture_meV_per_atom": -56}, "notes_on_the_results": {"notes": ["Through its 6 O, Na shares edges with 4 Mg and 2 I, and corners with 4 Mg and 2 I. Through its 6 O, Mg shares edges with 2 Na, 1 Mg and 2 I, and corners with 2 Na, 4 Mg (Mg–O–Mg 129°) and 2 I. Through its 6 O, I shares edges with 2 Na and 4 Mg, and corners with 2 Na and 4 Mg.", "The relaxed crystal is itself among the listed phases, one built by analogy with a form of NaSr₂IO₆.", "No moments survive from a start with parallel spins.", "The band gap is direct, at Γ."]}, "run_times": {"relaxation_and_ground_state": ["The learned potential PET-MAD, first guess at the structure, which DFT may not use (20 atoms): 9 s on 4 vCPUs (AMD EPYC).", "r²SCAN single point, 3 runs (20 atoms): from 8 s (24 k-points) to 20 s (180 k-points) on 4 vCPUs (AMD EPYC), summing to 40 s.", "r²SCAN relaxation (20 atoms, 36 k-points, 5 steps): 11 s on 4 vCPUs (AMD EPYC).", "r²SCAN single point with band energies (20 atoms, 36 k-points, bands at 72 k-points): 8 s on 16 vCPUs (AMD EPYC).", "r²SCAN single point with band energies (20 atoms, 36 k-points, bands at 4 k-points): 11 s on 4 vCPUs (AMD EPYC).", "r²SCAN+SOC single point with band energies (20 atoms, 24 k-points, bands at 12 k-points): 13 s on 16 vCPUs (AMD EPYC).", "Together these used 10 vCPU-minutes."]}}